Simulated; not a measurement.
{"formula": "Pr6CoBr10", "space_group": "P-1", "property": "effective masses", "method": {"name": "r²SCAN+rVV10 without spin–orbit coupling or phonons, as the bare bands' conductivity masses, averaged over each edge's carriers at 300 K", "program": "Our DFT code and BoltzTraP2 26.3.1", "known_error": "We have no test on magnets or on bands as narrow as its electrons' and holes', whose masses depend strongly on the functional, and whose real carriers often hop as small polarons."}, "notes": ["A carrier's mass is the harmonic mean over directions.", "The distance to the next band is the least at one k-point, among the states within 0.1 eV of the edge.", "Real 4f levels, which are left out, can lie within the gap, and then take the place of a band edge.", "The moments are held in their order, which a real crystal may have lost at 300 K. Another order, even of nearly the same energy, can halve or double a heavy mass.", "The remaining notes are on the crystal's structure and ground state.", "Pr is calculated as trivalent, with its 4f electrons held in the core, so their moment and levels are left out. Its PAW file is pslibrary's, regenerated with an added f projector that was set by agreement with VASP.", "Without a U, the gap in r²SCAN+rVV10 of a compound with moments on an open d shell can be several times too narrow.", "r²SCAN+rVV10 can choose the wrong magnetic order, or give one to a crystal that really has none."], "caution": "Some of these results are doubtful; see the notes after them.", "values": {"electron_mass_mₑ": 30, "electron_masses_by_direction_mₑ": {"at 11° from [101]": 23, "at 14° from [11−1]": 27, "at 14° from [011]": 48}, "electron_density_of_states_mass_mₑ": 9.2, "effective_density_of_conduction_states_at_300_K_per_cm3": 7e+20, "distance_to_the_next_conduction_band_of_its_spin_eV": 0.17, "hole_mass_mₑ": 4.1, "hole_masses_by_direction_mₑ": {"at 13° from [01−1]": 2.5, "at 14° from [1−1−1]": 4.5, "at 19° from [111]": 8.8}, "hole_density_of_states_mass_mₑ": 3.0, "effective_density_of_valence_states_at_300_K_per_cm3": 1.3e+20, "distance_to_the_next_valence_band_of_its_spin_eV": 0.06}, "structure": {"cell": {"a": 7.563, "b": 9.418, "c": 9.277, "alpha": 109.71, "beta": 107.2, "gamma": 97.54}, "sites": [["Pr", "2i", 0.0221, 0.9064, 0.704], ["Pr", "2i", 0.1259, 0.7475, 0.044], ["Pr", "2i", 0.3773, 0.1899, 0.1502], ["Co", "1a", 0, 0, 0], ["Br", "2i", 0.092, 0.8232, 0.3716], ["Br", "2i", 0.1868, 0.6346, 0.7243], ["Br", "2i", 0.2695, 0.4601, 0.0822], ["Br", "2i", 0.377, 0.2802, 0.481], ["Br", "2i", 0.4466, 0.084, 0.8196]], "relaxed_in": "r²SCAN+rVV10", "starting_structure": "a calculated one from the Materials Project"}, "ground_state": {"method": "r²SCAN+rVV10", "program": "our DFT code", "energy_above_hull_meV_per_atom": 0, "magnetic_order_without_4f_moments": "antiferromagnetic"}, "notes_on_the_results": {"notes": ["The gap of these bands, 0.39 eV, is well under HSE06's, 0.79, but HSE06 can overstate the gaps of such compounds, so either may be the nearer.", "The real crystal may be a metal, without these band edges.", "The magnetic cell is twice as large as the crystal's primitive cell. That folds the bands, so the next band can be the same one, brought from another wavevector.", "The remaining notes are on the crystal's structure and ground state.", "The spins lie 7.6 Å or more apart and hardly couple, so they would be paramagnetic at all but the lowest temperatures."]}, "run_times": {"this_property": ["Our DFT code, r²SCAN+rVV10 single point with band energies, 5 runs (34 atoms, 48 k-points, spin-polarised): from 2.6 min (bands at 26 k-points) to 7.0 min (bands at 320 k-points) on 16 vCPUs (AMD EPYC), summing to 22 min.", "BoltzTraP2, band interpolation and Boltzmann transport (34 atoms, 16 bands, 275 irreducible k-points): 5 s on 4 vCPUs (AMD EPYC).", "Together these used 5.9 vCPU-hours."]}}